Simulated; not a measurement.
{"formula": "In2IrO6", "space_group": "Pnnm", "property": "band gap and magnetic moments under pressure", "method": {"name": "r²SCAN, from cells of slightly less and more volume with the shape and atoms relaxed, at 0 K", "program": "dft", "known_error": "In our tests of r²SCAN on nine mostly stiff crystals without moments, the gap's dE/d ln V was on average 1.0 eV from the measured one and its dE/dP 7 meV per GPa, though a soft crystal's error per GPa can be many times that, and those tests say nothing of a magnet's slopes."}, "notes": ["The slopes leave out spin–orbit coupling, which can change them.", "The remaining notes are on the crystal's structure and ground state.", "The magnetic orders were compared without spin–orbit coupling, which is strong on Ir, and can change which is lowest.", "r²SCAN can choose the wrong magnetic order, or give one to a crystal that really has none."], "caution": "The crystal's structure or ground state is in some doubt; see the notes after the results.", "structure": {"cell": {"a": 5.049, "b": 5.38, "c": 8.784}, "sites": [["In", "4e", 0, 0, 0.2004], ["Ir", "2c", 0, 0.5, 0], ["O", "4g", 0.1915, 0.1994, 0], ["O", "8h", 0.2123, 0.6581, 0.1575]], "relaxed_in": "r²SCAN", "starting_structure": "a calculated one from the Alexandria database"}, "values": {"gap_slope_with_pressure_meV_per_GPa": -12.1, "gap_slope_with_log_volume_eV": 1.26, "least_direct_gap_slope_with_log_volume_eV": 1.26, "log_moment_slope_with_log_volume": 0.27, "hydrostatic_bulk_modulus_GPa": 104}, "ground_state": {"method": "r²SCAN", "program": "dft", "energy_above_hull_meV_per_atom": 86, "band_gap_eV": 0.52, "band_gap_with_spin_orbit_eV": 0.49, "magnetic_order": "antiferromagnetic"}, "notes_on_the_results": {"notes": ["With 2% less and more volume (steps of 0.02 in ln V), and the shape and atoms relaxed, in the same magnetic order, the pressure changes by +2.07 and −2.09 GPa, which is a bulk modulus of 104 GPa. Each 1% of volume changes a by 0.93%, b by 0.09% and c by −0.01%.", "The r²SCAN gap changes by −27 meV when squeezed and by +23 meV when stretched, so dE/d ln V is 1.26 eV and dE/dP is −12.1 meV per GPa.", "The gap stays direct, so the least direct gap has nearly the same slope.", "The integral of the spin density's size, which is 0.30 μB per atom, changes by −0.59% when squeezed and by +0.49% when stretched, so d ln m/d ln V is 0.27.", "The remaining notes are on the crystal's structure and ground state.", "Without a U, the gap in r²SCAN of a compound with moments on an open d shell can be several times too narrow."]}, "run_times": {"this_property": ["r²SCAN relaxation in a fixed cell, 9 runs (36 atoms, 90 k-points, spin-polarised): from 32 s (1 step) to 72 s (5 steps) on 16 vCPUs (AMD EPYC), summing to 7.7 min.", "r²SCAN single point with band energies, 3 runs (36 atoms, 90 k-points, bands at 39 k-points, spin-polarised): 41 to 47 s each on 16 vCPUs (AMD EPYC), summing to 2.2 min.", "Together these used 2.6 vCPU-hours."]}}